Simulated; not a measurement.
{"formula": "YPt4Al", "space_group": "Cmmm", "property": "relaxed structure and formation energy", "method": {"name": "r²SCAN", "program": "our DFT code", "known_error": "On alloys and other crystals with few anions or none in our tests, it missed measured formation enthalpies by 0.05 eV per atom and volumes by 1.5% on average. Its competing phases and elements may have used any of our builds. Put on one zero, their energies agreed within 0.13 meV per atom in nine of ten, but about one magnetic run in fifty ended in another state."}, "notes": ["A learned potential took the relaxation's first steps, and DFT finished it. No distortion of lower symmetry was looked for, except any that an order of spins or orbitals brings, so the crystal may be unstable against one.", "The values with spin–orbit coupling rest on a further run, with no atom moved. All the others leave it out. In our tests on six compounds, our DFT code and VASP differed by 0.01 eV per atom on average in the coupling's effect on the formation energy.", "The hull is built from a list of measured and predicted phases of these elements, in the same method. Most of those were relaxed by a learned potential and then loosely by DFT, which in a few left the potential's cell as it was.", "In our tests the cohesive energies of 22 transition metals missed by 0.4 eV per atom on average, and a compound carries its elements' errors in proportion.", "The states at the Fermi level are averaged over about 0.1 eV.", "A label such as Pt1 counts that element's sites, in the structure's order.", "The formation energy is relative to hcp Y (ferromagnetic in r²SCAN, unlike the real metal; the moments lower that metal by about 40 meV per Y atom), fcc Pt and fcc Al.", "Our list of phases has no other structure of this formula, so none was compared."], "values": {"formation_energy_eV_per_atom": -1.071, "energy_above_hull_meV_per_atom": 42, "cohesive_energy_eV_per_atom": 6.14, "band_gap_eV": 0.0, "states_at_fermi_level_per_eV_per_atom": 0.3, "unenhanced_sommerfeld_coefficient_mJ_per_K2_per_mol_of_atoms": 0.71, "density_g_per_cm3": 14.15, "volume_Å3_per_atom": 17.53, "magnetic_order": "none", "formation_energy_with_spin_orbit_eV_per_atom": -1.041, "band_gap_with_spin_orbit_eV": 0.0, "states_at_fermi_level_with_spin_orbit_per_eV_per_atom": 0.31, "dimensions_of_bonding": 3, "is_polar": false, "nearest_neighbours_Å": {"Pt–Al": 2.56, "Y–Pt": 2.92}, "neighbours": {"Y": "14 Pt (2 at 2.92, 4 at 3.09 and 8 at 3.39 Å) and 4 Al at 3.53 Å", "Pt1": "2 Al at 2.56 Å, 6 Pt (4 at 2.71 and 2 at 2.75 Å) and 4 Y at 3.39 Å [distorted icosahedron]", "Pt2": "2 Al at 2.62 Å, 7 Pt (4 at 2.71, 1 at 2.82 and 2 at 3.13 Å) and 3 Y (1 at 2.92 and 2 at 3.09 Å)", "Al": "8 Pt (4 at 2.56 and 4 at 2.62 Å) and 4 Y at 3.53 Å [icosahedron]"}, "lowest_mixture_of_other_formulas": [{"formula": "YPt5Al2", "space_group": "I4/mmm", "share_of_atoms": 0.667, "formation_energy_eV_per_atom": -1.141, "structure_is_by_analogy": true}, {"formula": "YPt3", "space_group": "Pm-3m", "share_of_atoms": 0.333, "formation_energy_eV_per_atom": -1.057, "structure_is_from": "the Materials Project"}], "energy_above_that_mixture_meV_per_atom": 42}, "structure": {"cell": {"a": 5.493, "b": 8.652, "c": 4.426}, "sites": [["Y", "2a", 0, 0, 0], ["Pt", "4f", 0.25, 0.25, 0.5], ["Pt", "4i", 0, 0.3373, 0], ["Al", "2c", 0.5, 0, 0.5]], "relaxed_in": "r²SCAN", "before_relaxation": {"source": "a guess, made by putting other elements into a known structure and scaling its cell", "space_group": "Cmmm", "cell": {"a": 5.456, "b": 8.949, "c": 4.264}, "sites": [["Y", "2a", 0, 0, 0], ["Pt", "4f", 0.25, 0.25, 0.5], ["Pt", "4i", 0, 0.3306, 0], ["Al", "2c", 0.5, 0, 0.5]]}}, "notes_on_the_results": {"notes": ["No lower state came from starting with parallel spins."]}, "run_times": {"relaxation_and_ground_state": ["The learned potential PET-MAD, first guess at the structure, which DFT may not use (6 atoms): 12 s on 4 vCPUs (AMD EPYC).", "Our DFT code, r²SCAN single point, 5 runs (6 atoms): from 8 s (288 k-points, light settings) to 15 s (288 k-points, spin-polarised, light settings) on 4 vCPUs (AMD EPYC), summing to 56 s.", "Our DFT code, r²SCAN relaxation (6 atoms, 360 k-points, 5 steps): 19 s on 4 vCPUs (AMD EPYC).", "Our DFT code, r²SCAN single point with band energies (6 atoms, 504 k-points, bands at 325 k-points): 7 s on 16 vCPUs (AMD EPYC).", "Our DFT code, r²SCAN single point with density of states (6 atoms, 216 k-points, 1,728-point k-mesh for the density of states): 17 s on 4 vCPUs (AMD EPYC).", "Our DFT code, r²SCAN+SOC single point with density of states (6 atoms, 216 k-points, 1,728-point k-mesh for the density of states): 21 s on 16 vCPUs (AMD EPYC).", "Together these used 14 vCPU-minutes."]}}